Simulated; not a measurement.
{"formula": "Cs2LiP", "space_group": "Cmcm", "property": "spin–orbit splittings at the band edges", "method": {"name": "r²SCAN with spin–orbit coupling", "program": "dft", "known_error": "In our tests on 11 semiconductors with no atom heavier than tellurium, r²SCAN's split-off energies were typically 5% under the measured ones (in Carrier and Wei, arXiv:cond-mat/0403409), while its gaps are usually too narrow, and its spin splittings have had only one test against measurement (Sakano et al., arXiv:1205.3005)."}, "notes": ["The bands, and so the gap, were made self-consistent with spin–orbit coupling, with no atom moved.", "The crystal has an inversion, which with time reversal keeps every level twofold, so no band's spins are split.", "The remaining notes are on the crystal's structure and ground state.", "The gap in r²SCAN+rVV10 is typically 20 to 30% too narrow, by our tests."], "values": {"r²SCAN_gap_without_the_coupling_eV": 1.6, "r²SCAN_gap_with_the_coupling_eV": 1.6, "valence_top_at": "Γ", "conduction_bottom_at": "Γ", "valence_spin_splitting_meV": 0, "valence_spin_splitting_coefficient_α_eV_Å": 0, "conduction_spin_splitting_meV": 0, "conduction_spin_splitting_coefficient_α_eV_Å": 0}, "structure": {"cell": {"a": 11.03, "b": 7.836, "c": 6.354}, "sites": [["Cs", "8g", 0.1671, 0.3578, 0.25], ["Li", "4a", 0, 0, 0], ["P", "4c", 0, 0.7726, 0.25]], "relaxed_in": "r²SCAN+rVV10", "starting_structure": "a calculated one from the Alexandria database"}, "ground_state": {"method": "r²SCAN+rVV10", "program": "dft", "energy_above_hull_meV_per_atom": 0, "magnetic_order": "none"}, "notes_on_the_results": {"notes": ["Without the coupling, neither edge is a threefold level that lies clear of the other bands, so no split-off energy is given."]}, "run_times": {"this_property": ["r²SCAN single point, 2 runs (8 atoms): 6 s (36 k-points) and 18 s (144 k-points) on 4 vCPUs (Intel Xeon).", "r²SCAN single point with band energies, 2 runs (8 atoms, 36 k-points): 7 s (bands at 4 k-points) and 22 s (bands at 53 k-points) on 4 vCPUs (Intel Xeon).", "r²SCAN+SOC single point with band energies (8 atoms, 36 k-points, with a search for the band edges over many further k-points): 6 s on 16 vCPUs (AMD EPYC).", "Together these used 5.1 vCPU-minutes."]}}